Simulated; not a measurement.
{"series": "The antiphase boundary on (1 1 0) in zinc-blende ZnS, by normal strain", "what_changes": "the normal strain", "about": "These values are gathered from the members' own records, and the series may have further members that aren't given here. A pair of members is compared in the methods that have both. The methods disagree on it if two put it in opposite orders, each by more than any stated margin, and it's otherwise too close to tell if one is within that margin. Signs are counted likewise. A percentage is null where the mean size is within the margin. Agreement between methods doesn't show that they're right.", "quantities": [{"quantity": "the fault's energy, in mJ/m²", "methods_and_checks": [{"for": ["−3% of normal strain", "+3% of normal strain"], "about": "r²SCAN relaxed a member in the DFT code, with plane waves and PAW, and any other functional is a single point on that structure, scaled to its own volume but for HSE06 and TASK. The strain lies along the normal, with the plane's lattice held, and the crystal free to shear. Every functional's energy is at r²SCAN's constant normal stress, and counts the work done against that, which is most of the strain's effect, so their agreement on it says little. Boundaries of this sort haven't been checked against measurements. The effect of strain or of carriers hasn't been checked against measurements."}, {"for": ["none"], "about": "r²SCAN relaxed a member in the DFT code, with plane waves and PAW, and any other functional is a single point on that structure, scaled to its own volume but for HSE06 and TASK. Boundaries of this sort haven't been checked against measurements."}], "members": [{"member": "−3% of normal strain", "note": "This boundary is only metastable. ", "r2SCAN": 2590.0, "HSE06": 2619.0, "PBEsol": 2363.0, "LDA": 2429.0}, {"member": "none", "note": "This boundary is only metastable. ", "r2SCAN": 2539.0, "HSE06": 2567.0, "PBEsol": 2320.0, "LDA": 2390.0}, {"member": "+3% of normal strain", "note": "This boundary is only metastable. ", "r2SCAN": 2483.0, "HSE06": 2507.0, "PBEsol": 2271.0, "LDA": 2348.0}], "agreement": {"margin": 2.0, "all methods": {"on_each_member's_sign": {"agree": 3, "disagree": 0}, "on_each_pair's_order": {"agree": 3, "disagree": 0}}, "HSE06 against r2SCAN": {"on_each_member's_sign": {"agree": 3, "disagree": 0}, "on_each_pair's_order": {"agree": 3, "disagree": 0}, "mean_difference": 27.0, "mean_absolute_difference_as_percent_of_the_mean_size": 1.1, "mean_absolute_difference_in_changes_between_members_as_percent_of_their_mean_size": 4.7}, "PBEsol against r2SCAN": {"on_each_member's_sign": {"agree": 3, "disagree": 0}, "on_each_pair's_order": {"agree": 3, "disagree": 0}, "mean_difference": -219.0, "mean_absolute_difference_as_percent_of_the_mean_size": 8.6, "mean_absolute_difference_in_changes_between_members_as_percent_of_their_mean_size": 14.0}, "LDA against r2SCAN": {"on_each_member's_sign": {"agree": 3, "disagree": 0}, "on_each_pair's_order": {"agree": 3, "disagree": 0}, "mean_difference": -148.0, "mean_absolute_difference_as_percent_of_the_mean_size": 5.8, "mean_absolute_difference_in_changes_between_members_as_percent_of_their_mean_size": 24.3}}}, {"quantity": "the narrowing of the gap in the repeated cell, in eV", "methods_and_checks": [{"for": ["−3% of normal strain", "+3% of normal strain"], "about": "Repeating the fault confines an edge that it doesn't bind, which lessens a narrowing or makes it negative. A lone fault has no such part. r²SCAN relaxed a member in the DFT code, with plane waves and PAW, and any other functional is a single point on that structure, scaled to its own volume but for HSE06 and TASK. Against 12 measured falls of an exciton's energy at stacking faults, HSE06's narrowing had a median error of 23% (0.03 eV). It was within 15% for six of seven faults in 4H-SiC and 78% too large for the (4,1) fault, and 31 to 52% too small in GaN, ZnO and GaAs. Other boundaries' levels weren't checked. Cells half as long again moved five narrowings by 0.02 eV (14%) on average, and more than doubled 3C-SiC's, which is polar. The effect of strain or of carriers hasn't been checked against measurements."}, {"for": ["none"], "about": "Repeating the fault confines an edge that it doesn't bind, which lessens a narrowing or makes it negative. A lone fault has no such part. r²SCAN relaxed a member in the DFT code, with plane waves and PAW, and any other functional is a single point on that structure, scaled to its own volume but for HSE06 and TASK. Against 12 measured falls of an exciton's energy at stacking faults, HSE06's narrowing had a median error of 23% (0.03 eV). It was within 15% for six of seven faults in 4H-SiC and 78% too large for the (4,1) fault, and 31 to 52% too small in GaN, ZnO and GaAs. Other boundaries' levels weren't checked. Cells half as long again moved five narrowings by 0.02 eV (14%) on average, and more than doubled 3C-SiC's, which is polar."}], "members": [{"member": "−3% of normal strain", "note": "This boundary is only metastable. ", "HSE06": 1.723, "r2SCAN": 1.543, "TASK": 2.273}, {"member": "none", "note": "This boundary is only metastable. ", "HSE06": 1.838, "r2SCAN": 1.648, "TASK": 2.353}, {"member": "+3% of normal strain", "note": "This boundary is only metastable. ", "HSE06": 1.769, "r2SCAN": 1.567, "TASK": 2.219}], "agreement": {"margin": 0.01, "all methods": {"on_each_member's_sign": {"agree": 3, "disagree": 0}, "on_each_pair's_order": {"agree": 2, "disagree": 1}}, "r2SCAN against HSE06": {"on_each_member's_sign": {"agree": 3, "disagree": 0}, "on_each_pair's_order": {"agree": 3, "disagree": 0}, "mean_difference": -0.191, "mean_absolute_difference_as_percent_of_the_mean_size": 10.7, "mean_absolute_difference_in_changes_between_members_as_percent_of_their_mean_size": 19.1}, "TASK against HSE06": {"on_each_member's_sign": {"agree": 3, "disagree": 0}, "on_each_pair's_order": {"agree": 2, "disagree": 1}, "mean_difference": 0.505, "mean_absolute_difference_as_percent_of_the_mean_size": 28.4, "mean_absolute_difference_in_changes_between_members_as_percent_of_their_mean_size": 87.0}}}]}